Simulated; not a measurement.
{"material": "Ir(111) on Ta₂C(01−11) (anti-CdI₂ structure)", "family": "metal films on ceramics with which they would react", "design": {"metal": "Ir(111)", "substrate": "Ta2C(01-11)"}, "interface": "Ir(111) on Ta₂C(01−11) (anti-CdI₂ structure)", "metal_structure": "fcc", "model": "A clean film on a clean face, at 0 K. It is strained to a common cell with at least six of its atoms to a layer, and never to a smaller one or a multiple of that, even where the two lattices match, so it usually meets the face at many different sites. The work of adhesion is the work to part them, or twice the metal's surface energy if that is less. The contact angle follows from it by the Young–Dupré equation.", "method": "r²SCAN+rVV10 with PAW at 450 eV, in the DFT code. The learned potential PET-MAD searched for the face's reconstruction and the film's placing, and DFT relaxed the lowest that it found, with the ceramic's lower half held and the film's outer layers rigid. There is no dipole correction. Each material's crystal and surface energy, and an insulator's band edges, were calculated once beforehand, and aren't among this design's timed runs.", "check_against_measurements": {"summary": "This method failed its check. On 45 pairs that would react, changes in the work of adhesion were 1.3 J/m² from those of liquid drops, mostly read at second hand, where 0.45 was allowed and predicting none gives 0.94. Under half of the large changes had the right sign. The drops' works were divided by 0.78, for temperature. A real drop lies on the products of its reaction, while this film lies on the unreacted crystal. The angle was not scored, and the height and any barrier are unchecked.", "properties": {}}, "work_of_adhesion_J_per_m2": 4.96, "work_to_part_J_per_m2": 4.96, "work_to_part_before_sides_relax_J_per_m2": 5.73, "work_to_part_by_PET_MAD_J_per_m2": 4.3, "given_back_as_sides_relax_J_per_m2": {"film": 0.44, "ceramic": 0.33}, "contact_angle_degrees": 45, "metal_surface_energy_J_per_m2": 2.91, "ceramic_surface_energy_mean_of_both_faces_J_per_m2": 3.0, "first_layer_above_highest_ceramic_atom_angstrom": 2.15, "first_layer_to_nearest_ceramic_atom": {"Ir–Ta": {"least_angstrom": 2.53, "mean_angstrom": 2.67, "film_atoms": 11, "film_atoms_near_the_least": 11, "near_means_within_angstrom": 0.35}, "Ir–C": {"least_angstrom": 2.27, "mean_angstrom": 2.94, "film_atoms": 11, "film_atoms_near_the_least": 2, "near_means_within_angstrom": 0.35}}, "in_the_top_angstrom_of_a_cell_of_the_bare_face": "1 C and 2 Ta", "area_angstrom2": 69.7, "film_principal_strains": [0.0177, -0.0217], "angle_as_laid_between_film_shortest_in_plane_bond_and_face_shortest_repeat_degrees": 10.8, "k_mesh": [4, 3, 1], "crystals": ["Ta₂C is indexed in P-3m1, with a = 3.103 Å, c = 4.933 Å, as DFT relaxed it. It started from the Crystallography Open Database's entry 8101059, which PET-MAD relaxed first."], "structure_relaxed_by_PET_MAD": {"cell_angstrom": [[-4.654, 5.617, 0.0], [-7.757, -5.617, 0.0], [0.0, 0.0, 27.268]], "elements": ["Ta", "Ta", "Ta", "Ta", "C", "C", "C", "C", "Ta", "Ta", "Ta", "Ta", "Ta", "Ta", "Ta", "Ta", "C", "C", "C", "C", "Ta", "Ta", "Ta", "Ta", "Ta", "Ta", "Ta", "Ta", "C", "C", "C", "C", "Ta", "Ta", "Ta", "Ta", "Ta", "Ta", "Ta", "Ta", "C", "C", "C", "C", "Ta", "Ta", "Ta", "Ta", "Ir", "Ir", "Ir", "Ir", "Ir", "Ir", "Ir", "Ir", "Ir", "Ir", "Ir", "Ir", "Ir", "Ir", "Ir", "Ir", "Ir", "Ir", "Ir", "Ir", "Ir", "Ir", "Ir", "Ir", "Ir", "Ir", "Ir", "Ir", "Ir", "Ir", "Ir", "Ir", "Ir", "Ir", "Ir", "Ir", "Ir", "Ir", "Ir", "Ir", "Ir", "Ir", "Ir", "Ir"], "positions_angstrom": [[-7.757, 1.054, 5.564], [-4.654, 1.054, 5.564], [-1.551, 1.054, 5.564], [-10.86, 1.054, 5.564], [-4.654, -3.072, 5.5], [-6.205, 2.546, 5.5], [-3.103, 2.546, 5.5], [-7.757, -3.072, 5.5], [-3.103, -1.592, 5.847], [-4.654, 4.025, 5.847], [-9.308, -1.592, 5.847], [-6.206, -1.592, 5.847], [-4.654, -3.292, 7.819], [-6.206, 2.325, 7.819], [-3.103, 2.325, 7.819], [-7.757, -3.292, 7.819], [-3.103, -1.761, 7.987], [-4.654, 3.856, 7.987], [-9.308, -1.761, 7.987], [-6.206, -1.761, 7.987], [-4.654, -0.232, 8.174], [-1.551, -0.232, 8.174], [-10.86, -0.232, 8.174], [-7.757, -0.232, 8.174], [-3.091, -1.982, 10.191], [-4.661, 3.647, 10.202], [-9.314, -1.978, 10.184], [-6.193, -1.991, 10.176], [-4.653, -0.457, 10.372], [-1.562, -0.452, 10.381], [-10.865, -0.466, 10.395], [-7.749, -0.468, 10.378], [-9.312, 1.033, 10.53], [-6.211, 1.055, 10.525], [-3.115, 1.075, 10.498], [-7.766, -4.56, 10.489], [-4.611, -0.652, 12.59], [-1.587, -0.547, 12.656], [-10.92, -0.606, 12.687], [-7.707, -0.672, 12.6], [-9.281, 0.81, 12.723], [-6.201, 0.846, 12.717], [-3.161, 0.95, 12.657], [-7.786, -4.701, 12.637], [-7.818, 2.339, 12.884], [-4.735, 2.388, 12.914], [-9.332, -3.225, 12.853], [-6.231, -3.293, 12.834], [-11.272, 0.872, 15.157], [-13.923, 1.331, 15.246], [-15.598, -0.697, 14.972], [-9.565, 2.966, 15.023], [-14.89, 3.853, 15.028], [-16.577, 1.839, 15.325], [-18.362, -0.116, 14.836], [-12.252, 3.411, 14.897], [-12.875, -1.24, 14.975], [-19.243, 2.395, 15.233], [-13.289, 6.019, 14.893], [-9.807, 1.388, 17.322], [-12.464, 1.884, 17.38], [-14.134, -0.202, 17.394], [-15.838, -2.198, 17.371], [-13.449, 4.445, 17.311], [-15.11, 2.383, 17.414], [-16.83, 0.313, 17.394], [-10.781, 3.954, 17.305], [-16.116, 4.93, 17.382], [-17.794, 2.896, 17.417], [-19.54, 0.851, 17.343], [-8.304, 1.86, 19.554], [-10.984, 2.371, 19.554], [-12.676, 0.328, 19.554], [-14.369, -1.714, 19.554], [-11.971, 4.924, 19.554], [-13.664, 2.881, 19.554], [-15.356, 0.839, 19.554], [-17.048, -1.204, 19.554], [-14.651, 5.435, 19.554], [-16.343, 3.392, 19.554], [-18.036, 1.349, 19.554], [-11.219, 0.839, 21.768], [-13.899, 1.349, 21.768], [-15.591, -0.693, 21.768], [-9.526, 2.881, 21.768], [-14.886, 3.903, 21.768], [-16.578, 1.86, 21.768], [-18.271, -0.183, 21.768], [-12.206, 3.392, 21.768], [-12.911, -1.204, 21.768], [-19.258, 2.371, 21.768], [-13.193, 5.945, 21.768]]}, "structure_relaxed_by_DFT": {"cell_angstrom": [[-4.654, 5.617, 0.0], [-7.757, -5.617, 0.0], [0.0, 0.0, 27.268]], "elements": ["Ta", "Ta", "Ta", "Ta", "C", "C", "C", "C", "Ta", "Ta", "Ta", "Ta", "Ta", "Ta", "Ta", "Ta", "C", "C", "C", "C", "Ta", "Ta", "Ta", "Ta", "Ta", "Ta", "Ta", "Ta", "C", "C", "C", "C", "Ta", "Ta", "Ta", "Ta", "Ta", "Ta", "Ta", "Ta", "C", "C", "C", "C", "Ta", "Ta", "Ta", "Ta", "Ir", "Ir", "Ir", "Ir", "Ir", "Ir", "Ir", "Ir", "Ir", "Ir", "Ir", "Ir", "Ir", "Ir", "Ir", "Ir", "Ir", "Ir", "Ir", "Ir", "Ir", "Ir", "Ir", "Ir", "Ir", "Ir", "Ir", "Ir", "Ir", "Ir", "Ir", "Ir", "Ir", "Ir", "Ir", "Ir", "Ir", "Ir", "Ir", "Ir", "Ir", "Ir", "Ir", "Ir"], "positions_angstrom": [[-7.757, 1.054, 5.564], [-4.654, 1.054, 5.564], [-1.551, 1.054, 5.564], [-10.86, 1.054, 5.564], [-4.654, -3.072, 5.5], [-6.205, 2.546, 5.5], [-3.103, 2.546, 5.5], [-7.757, -3.072, 5.5], [-3.103, -1.592, 5.847], [-4.654, 4.025, 5.847], [-9.308, -1.592, 5.847], [-6.206, -1.592, 5.847], [-4.654, -3.292, 7.819], [-6.206, 2.325, 7.819], [-3.103, 2.325, 7.819], [-7.757, -3.292, 7.819], [-3.103, -1.761, 7.987], [-4.654, 3.856, 7.987], [-9.308, -1.761, 7.987], [-6.206, -1.761, 7.987], [-4.654, -0.232, 8.174], [-1.551, -0.232, 8.174], [-10.86, -0.232, 8.174], [-7.757, -0.232, 8.174], [-3.092, -1.98, 10.18], [-4.664, 3.648, 10.186], [-9.313, -1.972, 10.172], [-6.195, -1.985, 10.17], [-4.657, -0.452, 10.359], [-1.57, -0.441, 10.361], [-10.872, -0.451, 10.372], [-7.758, -0.461, 10.363], [-9.316, 1.054, 10.514], [-6.219, 1.059, 10.508], [-3.124, 1.091, 10.463], [-7.772, -4.537, 10.468], [-4.605, -0.642, 12.567], [-1.607, -0.531, 12.618], [-10.954, -0.606, 12.628], [-7.727, -0.673, 12.577], [-9.299, 0.803, 12.74], [-6.212, 0.828, 12.734], [-3.184, 0.974, 12.602], [-7.809, -4.692, 12.628], [-7.841, 2.338, 12.849], [-4.756, 2.409, 12.868], [-9.361, -3.204, 12.824], [-6.254, -3.276, 12.808], [-11.272, 0.87, 15.131], [-13.92, 1.328, 15.203], [-15.574, -0.715, 14.978], [-9.556, 2.96, 14.975], [-14.888, 3.854, 14.961], [-16.559, 1.836, 15.258], [-18.352, -0.116, 14.81], [-12.245, 3.388, 14.875], [-12.87, -1.238, 14.928], [-19.227, 2.404, 15.18], [-13.288, 6.025, 14.878], [-9.794, 1.376, 17.277], [-12.45, 1.87, 17.326], [-14.126, -0.211, 17.324], [-15.821, -2.217, 17.311], [-13.445, 4.429, 17.255], [-15.107, 2.373, 17.357], [-16.82, 0.306, 17.324], [-10.765, 3.939, 17.246], [-16.109, 4.92, 17.312], [-17.784, 2.882, 17.359], [-19.53, 0.849, 17.27], [-8.29, 1.848, 19.493], [-10.97, 2.359, 19.493], [-12.662, 0.316, 19.493], [-14.354, -1.726, 19.493], [-11.957, 4.912, 19.493], [-13.649, 2.87, 19.493], [-15.342, 0.827, 19.493], [-17.034, -1.216, 19.493], [-14.636, 5.423, 19.493], [-16.329, 3.38, 19.493], [-18.021, 1.338, 19.493], [-11.205, 0.827, 21.706], [-13.884, 1.338, 21.706], [-15.577, -0.705, 21.706], [-9.512, 2.87, 21.706], [-14.872, 3.891, 21.706], [-16.564, 1.848, 21.706], [-18.256, -0.194, 21.706], [-12.192, 3.38, 21.706], [-12.897, -1.216, 21.706], [-19.244, 2.359, 21.706], [-13.179, 5.933, 21.706]]}, "notes_on_the_results": {"warnings": ["By PET-MAD's energies of known phases, these two would react, by 0.43 eV an atom. This is their contact before any new phase has grown."]}, "run_times": ["search of a film's placings with PET-MAD (92 atoms): 76 s on 16 vCPUs (AMD EPYC).", "r²SCAN+rVV10 relaxation of a slab, 5 runs (44 to 92 atoms): 31 to 301 s each on 16 vCPUs (AMD EPYC, Intel Xeon)."]}